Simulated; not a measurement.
{"formula": "In2SnTe4", "space_group": "P-42m", "property": "Mössbauer parameters", "of": {"nucleus": "119Sn"}, "method": {"name": "r²SCAN+rVV10", "program": "dft", "known_error": "In our tests its isomer shifts missed 27 measured ones by 0.12 mm/s on average, and its splittings were typically a quarter off, and too large for tin(II)."}, "notes": ["The parameters are for atoms at rest. Velocities are for the γ ray of 23.87 keV. The splitting has the sign of eQVzz, for the excited level's tabulated quadrupole moment Q of −132 mb (Stone, IAEA, INDC(NDS)-0833, 2021).", "The isomer shift is against CaSnO₃ or SnO₂, from the density at the nucleus by a straight line that is fitted to the measured shifts of 27 sites. How well it ranks similar crystals hasn't been tested.", "Spin–orbit coupling is left out, which can move the gradients at and beside In, Sn and Te. In our tests it moved some heavy elements' by next to nothing, and Bi's in Bi₂Se₃ by over half.", "The remaining notes are on the crystal's structure and ground state.", "With spin–orbit coupling a gap in r²SCAN+rVV10 is usually too narrow, so it needn't be nearer the real one than the gap without."], "caution": "The crystal's structure or ground state is in some doubt; see the notes after the results.", "structure": {"cell": {"a": 6.253, "c": 7.058}, "sites": [["In", "2e", 0.5, 0, 0], ["Sn", "1b", 0.5, 0.5, 0.5], ["Te", "4n", 0.2194, 0.2194, 0.2449]], "relaxed_in": "r²SCAN+rVV10", "starting_structure": "a calculated one from the Alexandria database"}, "values": {"sites": {"Sn": {"isomer_shift_mm_per_s": 3.78, "quadrupole_splitting_mm_per_s": 0.22, "Vzz_1e21_V_per_m2": -2.67, "asymmetry": 0, "Vzz_axis": "along c"}}}, "ground_state": {"method": "r²SCAN+rVV10", "program": "dft", "energy_above_hull_meV_per_atom": 130, "magnetic_order": "none"}, "notes_on_the_results": {"notes": ["By Löwdin's projections, Sn's valence shell holds 1.93 s and 1.88 p electrons, of which the p orbital along the axis of Vzz holds 0.66 electrons, and the two across it 0.61 each on average. These counts move charge from anions to cations, so they compare only between sites with like neighbours, and to about 0.03 electron. In our tests an imbalance of under 0.2 electron followed the gradient poorly. In a few test crystals an s electron was worth about +3.6 mm/s of shift, and a p electron −0.4.", "The remaining notes are on the crystal's structure and ground state.", "In r²SCAN+rVV10, a gap as narrow as this crystal's is often half the real one, or less.", "Spin–orbit coupling takes the ground state's density of states at the Fermi level from 0.00 to 0.04 per eV per atom."]}, "run_times": {"this_property": ["r²SCAN+rVV10 single point with electric field gradients (7 atoms, 150 k-points): 24 s on 4 vCPUs (Intel Xeon).", "r²SCAN+rVV10 single point (7 atoms, 150 k-points): 22 s on 4 vCPUs (AMD EPYC).", "Together these used 3.1 vCPU-minutes."]}}